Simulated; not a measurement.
{"formula": "Tl5CeSe4", "space_group": "C2/m", "property": "Bader charges", "method": {"name": "r²SCAN+rVV10, with Bader's analysis of the density", "program": "our DFT code", "known_error": "In our tests on over 100 crystals, our DFT code's and VASP's mean charges of an element differed by 0.01 e in the median, and by about 0.3 e at most, in perchlorates, where our DFT code's match a calculation with all the electrons."}, "notes": ["Sites are numbered by element in the order of the structure's list, and are given only where an element's atoms differ by 0.05 e or more.", "A Bader charge is not an oxidation state: in a salt it's usually smaller, and in an alloy it also counts how the atoms share the space.", "Our own script averages the atoms' charges, and gives any maximum of the density on a bond between two like atoms of a non-metal or metalloid to those atoms.", "Electrons between the atoms, as in an electride, count as an atom's unless the density has a maximum there.", "The values leave out spin–orbit coupling.", "The remaining notes are on the crystal's structure and ground state.", "r²SCAN leaves the 4f electron of trivalent Ce at the Fermi level, which can make an insulator a metal. A partly filled 4f shell has several states in r²SCAN, and a calculation can end in one that is up to 0.1 eV per atom above the lowest.", "r²SCAN+rVV10 can give a metal moments that are too large, or that the real one lacks, and can choose the wrong order."], "caution": "The crystal's structure or ground state is in some doubt; see the notes after the results.", "structure": {"cell": {"a": 18.749, "b": 4.371, "c": 8.485, "beta": 116.34}, "sites": [["Tl", "2a", 0, 0, 0], ["Tl", "4i", 0.2903, 0, 0.1838], ["Tl", "4i", 0.3514, 0, 0.719], ["Ce", "2c", 0, 0, 0.5], ["Se", "4i", 0.1642, 0, 0.5382], ["Se", "4i", 0.4556, 0, 0.2337]], "relaxed_in": "r²SCAN+rVV10", "starting_structure": "a calculated one from the Alexandria database"}, "values": {"mean_charges_e": {"Tl": 0.46, "Ce": 1.8, "Se": -1.02}, "charges_of_unlike_sites_e": {"Tl1": 0.51, "Tl2": 0.43, "Tl3": 0.47, "Se1": -0.96, "Se2": -1.08}, "mean_basin_volumes_Å3": {"Tl": 31.4, "Ce": 21.3, "Se": 33.3}}, "ground_state": {"method": "r²SCAN+rVV10", "program": "our DFT code", "energy_above_hull_meV_per_atom": 16, "magnetic_order": "antiferromagnetic", "kind_of_order_is_decided_in_this_method": false}, "notes_on_the_results": {"notes": ["The remaining notes are on the crystal's structure and ground state.", "The magnetic order is undecided, since the lowest states are too close to rank with confidence.", "Spin–orbit coupling takes the ground state's density of states at the Fermi level from 0.24 to 0.43 per eV per atom."]}, "run_times": {"this_property": ["Our DFT code, r²SCAN+rVV10 single point with Bader charges (20 atoms, 216 k-points, spin-polarised): 1.8 min on 16 vCPUs (AMD EPYC)."]}}